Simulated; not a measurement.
{"formula": "Y2Mn2O7", "space_group": "Fd-3m", "property": "surface energy and band edges", "of": {"face": "(1 1 0)", "terminations": ["YMnO3, with 2 O at 1.42 Å beneath it as cut", "2 O, with YMn at 0.33 Å beneath it as cut"]}, "method": {"name": "r²SCAN+U (U = 1.7 eV on Mn) on a slab", "program": "dft"}, "notes": ["The cut breaks 11.5 Y–O (2.15 to 2.44 Å) and 8.6 Mn–O (1.92 Å) bonds per nm², for the two new faces together.", "The slab's two sides differ, so its energy and stress are their means, and any pair of numbers is in the order of the terminations.", "With a U, the d or f electrons at a face may have several states, and no other was sought.", "The slab is bare and stoichiometric. A learned potential (PET-OMat) chose its cut.", "The remaining notes are on the crystal's structure and ground state.", "In our tests on oxides, the gap in r²SCAN with a U missed measured ones by 0.5 eV on average, and was about as often too wide as too narrow.", "r²SCAN+U can choose the wrong magnetic order, or give one to a crystal that really has none."], "caution": "Some of these results are doubtful; see the notes after them.", "values": {"mean_surface_energy_J_per_m2": null, "ionisation_energy_eV": null, "electron_affinity_eV": null}, "structure": {"origin_choice": 2, "cell": {"a": 9.915}, "sites": [["Y", "16c", 0, 0, 0], ["Mn", "16d", 0.5, 0.5, 0.5], ["O", "8a", 0.125, 0.125, 0.125], ["O", "48f", 0.4218, 0.125, 0.125]], "relaxed_in": "r²SCAN+U (U = 1.7 eV on Mn)", "starting_structure": "a measured one from the Crystallography Open Database", "slab": {"atoms": 110, "thickness_A": 17.5, "surface_cell": {"a": 7.01, "b": 9.91, "gamma": 90.0}}}, "ground_state": {"method": "r²SCAN+U", "program": "dft", "energy_above_hull_meV_per_atom": 0, "magnetic_order": "ferromagnetic"}, "notes_on_the_results": {"notes": ["As cut, the slab has an electric field inside, from a polar cut or from charge that passes between its sides, and it wasn't relaxed. Another termination of this face needn't have one. Such a field tilts a slab's levels, and makes its energy depend on its thickness. So its figures are unreliable, and none is given as a value."], "on_the_method": {"known_error": "None applies, since it gives no value."}}, "run_times": {"this_property": ["The learned potential PET-OMat, first guess at the structure, which DFT may not use (22 atoms): 8 s on 4 vCPUs (AMD EPYC).", "The learned potential PET-OMat, screening and relaxations of candidate slabs, 9 runs: from 11 s (at most 96 atoms) to 6.5 min (at most 200 atoms, 4 faces) on 16 vCPUs (AMD EPYC), summing to 19 min.", "r²SCAN+U single point, 22 runs (spin-polarised): from 24 s (22 atoms, 66 k-points) to 14 min (110 atoms, 32 k-points, cell with vacuum) on 16 vCPUs (AMD EPYC), summing to 1.8 h.", "r²SCAN+U single point, 4 runs (22 atoms, spin-polarised): from 23 s (45 k-points) to 2.5 min (768 k-points) on 4 vCPUs, summing to 4.2 min.", "r²SCAN+U single point, 7 runs (spin-polarised, cell with vacuum): from 7.5 min (198 atoms, 8 k-points) to 46 min (176 atoms, 32 k-points) on 32 vCPUs, summing to 2.9 h.", "r²SCAN+U single point, 2 runs (spin-polarised): 4 s (22 atoms, 136 k-points) and 11 s (132 atoms, 8 k-points, cell with vacuum) on one H100 GPU.", "r²SCAN+U relaxation in a fixed cell, 4 runs (spin-polarised, cell with vacuum): from 6.4 min (110 atoms, 9 k-points, 7 steps) to 16 min (176 atoms, 6 k-points, 8 steps) on 16 vCPUs (AMD EPYC), summing to 38 min.", "r²SCAN+U relaxation in a fixed cell, 4 runs (spin-polarised, cell with vacuum): from 6.1 min (110 atoms, 18 k-points, 6 steps) to 17 min (176 atoms, 18 k-points, 6 steps) on 32 vCPUs (AMD EPYC), summing to 46 min.", "r²SCAN+U relaxation in a fixed cell (132 atoms, 3 k-points, spin-polarised, cell with vacuum, 14 steps): 16 s on one H100 GPU.", "r²SCAN+U single point with band energies, 2 runs (spin-polarised, cell with vacuum): 14 min (198 atoms, 8 k-points, bands at 14 k-points) and 18 min (176 atoms, 32 k-points, bands at 15 k-points) on 32 vCPUs (AMD EPYC).", "r²SCAN+U single point with band energies (22 atoms, 3×3×3 k-mesh, bands at 1 k-point, spin-polarised): 12 s on 4 vCPUs (AMD EPYC).", "HSE06 single point with band energies (22 atoms, 3×3×3 k-mesh, bands at 1 k-point, spin-polarised): 34 s on 16 vCPUs (AMD EPYC).", "HSE06 single point, out of memory (110 atoms, 9 k-points, spin-polarised, cell with vacuum): 65 s on 16 vCPUs (AMD EPYC).", "r²SCAN+U single point with band energies, 2 runs (bands at 14 k-points, spin-polarised, cell with vacuum): 17 min (198 atoms, 8 k-points) and 18 min (176 atoms, 9 k-points) on 16 vCPUs (AMD EPYC).", "r²SCAN+U single point, 3 runs (spin-polarised, cell with vacuum): from 1.9 min (132 atoms, 3 k-points) to 9.9 min (198 atoms, 8 k-points) on 16 vCPUs (AMD EPYC), summing to 14 min.", "HSE06 single point, 2 runs (spin-polarised, cell with vacuum): 15 min (110 atoms, 4 k-points) and 17 min (132 atoms, 3 k-points) on 16 vCPUs (AMD EPYC).", "HSE06 single point (132 atoms, 3 k-points, spin-polarised, cell with vacuum): 15 min on 32 vCPUs (Intel Xeon).", "Together these used 209 vCPU-hours and 32 s of an H100.", "These runs were for 8 cuts of its faces together."]}}